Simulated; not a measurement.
{"material": "amorphous Sb₁₉Ge₇Te₄₄S₃₀", "family": "selector and phase-change alloys", "design": {"base": "Te", "second": "Ge", "second_percent": 7, "third": "S", "third_percent": 30, "fourth": "Sb", "fourth_percent": 19}, "nominal_atomic_percent": {"Ge": 7.0, "S": 30.0, "Sb": 19.0, "Te": 44.0}, "method": "One cell of this glass, which learned potentials quenched from the melt and DFT then relaxed. One cell's values scatter about the glass's. The melts were cooled under a load, which was chosen to bring six trial glasses near their measured densities. So fast a quench leaves more disorder than a real glass has, and the composition may really crystallise or unmix. The cells were relaxed in r²SCAN+rVV10 at one k-point, without spin, first by VASP and then more tightly by our DFT code, which moved this cell's atoms by up to 0.26 Å. The density, the neighbours, the spectrum and HSE06's levels are our DFT code's, of the cells as it left them. The moduli, the formation energy and any dielectric constant are VASP's, of the cells as VASP had left them. A cell counts as relaxed if no force is over 0.15 eV/Å. A learned potential proposes how the ions follow a strain or a field, and directions in which it slides are pinned. That can leave one cell's modulus a fifth too high. The moduli are Voigt's averages, an upper bound. Neighbours are counted within 0.4 Å of the sum of their covalent radii but not across four-membered rings, and their means are over the atoms. The mean bond length averages each kind of bond's median. The formation energy is from the elements' crystals and molecules, whose runs had their own cutoff and k-meshes, with no correction. The electrons' responses are plain r²SCAN's. The spectrum is our DFT code's, of independent electrons on a 2×2×2 mesh, with the empty bands raised by HSE06's shift. Tauc's line is fitted where α is 100,000 to 400,000 per cm. The index is at 1550 nm, from that spectrum alone. The index leaves out the defects' absorption, below the Tauc gap or under 0.25 eV in r²SCAN. From that cut up to the foot of the range of Tauc's fit, or to 0.2 eV above the cut if that is higher, ε₂ is capped by a curve of Tauc's form, (1 − cut/E)², which is scaled to meet the spectrum there, so that ε₂ falls to zero with no step. That shape is a choice. The cut, and the share of ε₂ that the cap keeps, are the whole glass's. A nearly gapless cell's index can be a fifth from the others'. In plain r²SCAN this cell's gap is 0.37 eV at Γ, but 0.13 eV on the spectrum's mesh, so a gap at Γ overstates its band gap.", "check_against_measurements": {"summary": "Against measurements on chalcogenide films and glasses, this method's mean error, and its root-mean-square error in a change, were: density 3% low and 4% (32 cases, and 1 with no value); Young's modulus 14% low and 20% (32 cases); index 7% high and 11% (18 cases); dielectric constant κ 4% high and 24% (8 cases, and 2 with no value); Tauc gap 22% low and 29% (27 cases). Over amorphous materials of all sorts, they were 1% high and 2% for 50 bond lengths, and 1% high and 13% for 53 coordination numbers. Between like materials the Tauc gap did no better than predicting no change. There were too few cases to judge dielectric constant κ. No formation energy or thermal conductivity was compared. The check didn't have the cap on the spectrum, or our DFT code's relaxation, spectra and levels, so the errors with those are untested.", "properties": {"density": {"bar": "met", "least_change_taken_as_resolved": "10%"}, "Young's modulus": {"bar": "missed, with an error in a change of 20%, against a bar of 13% and 44% for predicting no change", "least_change_taken_as_resolved": "22%"}, "refractive index": {"bar": "missed, with an error in a change of 11%, against a bar of 3.5% and 22% for predicting no change", "least_change_taken_as_resolved": "13%"}, "mean bond length": {"bar": "missed, with an error in a change of 2.7% among films, against a bar of 2% and 22% for predicting no change", "least_change_taken_as_resolved": "4%"}, "mean coordination number": {"bar": "missed, with an error in a change of 13% (15% among films), against a bar of 10% and 69% for predicting no change", "least_change_taken_as_resolved": "17%"}}, "failed": {"Tauc gap, between like materials": "an error in a change of 29%, against a bar of 9% and 24% for predicting no change"}}, "atoms_in_the_cell": {"Ge": 7, "S": 31, "Sb": 20, "Te": 45}, "density_g_per_cm3": 4.899, "youngs_modulus_gpa": null, "mean_coordination": 2.388, "mean_bond_length_angstrom": 2.606, "formation_energy_ev_per_atom": -0.063, "refractive_index": 3.635, "tauc_gap_ev": 0.781, "bulk_modulus_gpa": null, "shear_modulus_gpa": null, "hse06_gap_between_levels_at_gamma_ev": 0.555, "failures": ["It gave no response to a field. As VASP had left it, its gap in r²SCAN is under 0.25 eV, which is too narrow for a finite field."], "structure_from_the_learned_potential": {"cubic_cell_side_angstrom": 14.742, "positions_angstrom": {"Ge": [[0.358, 12.551, 13.678], [1.814, 5.339, 12.998], [1.561, 9.239, 13.148], [14.042, 3.822, 9.365], [10.86, 6.893, 14.176], [7.408, 10.148, 4.988], [10.325, 2.06, 1.056]], "S": [[10.12, 5.473, 12.631], [12.732, 4.61, 10.947], [13.175, 2.348, 4.444], [13.416, 10.681, 5.482], [12.937, 6.674, 0.106], [6.011, 11.81, 4.417], [1.569, 10.927, 14.677], [9.452, 6.376, 5.232], [0.288, 3.904, 13.818], [11.908, 0.761, 0.122], [6.609, 8.688, 6.495], [14.623, 5.144, 2.728], [3.283, 9.61, 11.803], [9.23, 6.749, 0.928], [8.623, 2.448, 14.562], [5.813, 0.645, 4.438], [9.922, 11.925, 11.463], [5.654, 5.797, 0.945], [7.541, 4.024, 3.404], [14.355, 9.227, 12.147], [7.648, 8.77, 3.253], [10.273, 5.954, 8.546], [7.07, 7.213, 12.636], [6.302, 11.322, 11.456], [1.068, 6.283, 11.139], [11.352, 3.97, 1.681], [14.726, 8.476, 2.989], [10.997, 8.938, 13.204], [0.882, 2.496, 10.242], [0.513, 5.255, 8.122], [12.581, 2.956, 7.956]], "Sb": [[4.458, 11.459, 13.084], [7.386, 13.678, 5.333], [6.958, 1.719, 2.484], [7.986, 5.295, 14.055], [0.236, 8.733, 5.679], [13.704, 11.202, 3.102], [0.285, 1.755, 12.535], [9.743, 11.185, 9.102], [2.646, 5.291, 9.55], [9.673, 4.021, 4.611], [0.227, 4.733, 5.346], [11.012, 7.467, 10.348], [8.323, 10.42, 12.582], [7.055, 6.926, 4.768], [0.041, 0.289, 4.309], [10.741, 3.743, 9.489], [4.867, 7.121, 13.774], [12.794, 6.938, 2.96], [13.553, 2.939, 2.088], [13.112, 9.461, 14.361]], "Te": [[0.736, 14.404, 0.772], [6.426, 13.499, 0.284], [6.594, 1.088, 9.401], [6.09, 13.326, 7.904], [4.013, 6.61, 3.024], [9.505, 0.706, 3.156], [10.338, 0.481, 6.83], [6.258, 0.239, 12.629], [2.239, 11.553, 8.189], [0.736, 8.992, 8.759], [3.631, 13.983, 11.626], [3.402, 14.473, 1.394], [5.738, 9.519, 0.52], [8.478, 8.798, 10.059], [12.167, 2.112, 12.784], [12.074, 9.613, 8.652], [13.366, 12.978, 7.896], [8.71, 2.787, 7.065], [9.583, 11.923, 2.586], [3.687, 9.426, 2.298], [6.442, 5.752, 9.759], [2.306, 3.522, 1.239], [3.953, 1.971, 14.349], [12.856, 6.725, 5.928], [11.208, 9.746, 2.259], [12.415, 13.676, 3.821], [9.645, 11.199, 5.63], [1.83, 12.352, 3.773], [7.337, 3.537, 11.113], [0.349, 0.343, 7.135], [2.827, 10.598, 5.625], [3.284, 7.917, 8.569], [2.495, 6.573, 5.477], [4.515, 2.256, 7.78], [4.168, 3.512, 3.351], [0.904, 12.95, 11.176], [2.54, 2.589, 5.352], [6.026, 4.651, 7.262], [12.727, 14.123, 10.293], [1.759, 7.205, 0.074], [10.003, 14.665, 9.486], [12.587, 12.296, 13.977], [3.322, 14.13, 7.218], [9.088, 12.821, 14.548], [4.124, 4.365, 12.398]]}}, "structure_relaxed_by_dft": {"cubic_cell_side_angstrom": 14.86, "positions_angstrom": {"Ge": [[0.39, 12.733, 13.797], [1.921, 5.39, 13.231], [1.665, 9.425, 13.142], [13.945, 3.72, 9.509], [11.089, 6.962, 14.387], [7.568, 10.428, 4.882], [10.541, 1.939, 1.082]], "S": [[10.334, 5.303, 13.133], [12.609, 4.44, 11.077], [13.225, 2.253, 4.491], [13.69, 10.838, 5.411], [13.175, 6.67, 0.22], [6.227, 12.051, 4.109], [1.595, 11.058, 14.726], [9.571, 6.456, 5.202], [0.267, 4.048, 13.902], [12.27, 0.64, 0.37], [6.842, 9.123, 6.559], [14.645, 5.171, 2.993], [3.358, 9.849, 11.756], [9.578, 7.02, 1.139], [9.001, 2.161, 14.473], [5.722, 0.69, 4.126], [10.076, 11.654, 11.269], [5.638, 6.127, 1.093], [7.488, 4.159, 3.476], [14.562, 9.361, 12.14], [7.875, 8.891, 3.326], [10.08, 5.778, 8.579], [7.351, 6.697, 12.976], [6.49, 11.719, 11.546], [1.354, 6.431, 11.342], [11.468, 3.914, 1.707], [14.716, 8.537, 2.827], [11.196, 8.901, 13.255], [0.783, 2.519, 10.325], [0.195, 5.397, 8.45], [12.58, 2.92, 7.971]], "Sb": [[4.55, 11.674, 13.05], [7.504, 13.902, 5.237], [7.047, 1.862, 2.454], [8.4, 5.219, 14.71], [0.26, 8.825, 5.353], [13.76, 11.394, 3.025], [0.472, 1.835, 12.766], [9.142, 10.957, 9.068], [2.413, 5.123, 9.583], [9.591, 4.064, 4.734], [14.859, 4.794, 5.762], [10.839, 7.494, 10.151], [8.399, 10.571, 12.682], [7.195, 7.176, 4.998], [14.856, 0.278, 4.348], [10.678, 3.594, 9.513], [5.062, 7.201, 13.77], [12.856, 6.912, 2.774], [13.673, 2.95, 2.19], [13.305, 9.624, 14.314]], "Te": [[0.827, 14.575, 0.773], [6.594, 13.739, 0.285], [6.598, 0.949, 9.646], [6.342, 13.175, 7.822], [4.229, 7.011, 2.838], [9.548, 0.775, 3.242], [10.165, 0.515, 6.848], [6.296, 0.606, 13.011], [2.285, 11.552, 8.24], [0.751, 9.22, 8.589], [3.602, 14.097, 11.539], [3.421, 14.541, 1.742], [6.112, 9.62, 0.257], [8.178, 8.588, 10.349], [12.453, 1.901, 13.089], [11.299, 9.445, 8.091], [13.272, 12.881, 7.994], [8.5, 2.833, 7.135], [9.659, 12.139, 2.277], [4.177, 9.789, 2.16], [6.256, 5.499, 10.031], [2.311, 3.671, 1.657], [4.094, 2.141, 0.12], [13.043, 7.063, 6.047], [11.352, 9.996, 2.249], [12.48, 13.808, 3.713], [9.694, 11.779, 5.467], [1.961, 12.397, 3.6], [7.355, 3.205, 11.23], [0.291, 14.738, 7.116], [3.341, 11.231, 5.722], [3.024, 7.684, 8.241], [2.635, 6.144, 5.758], [4.406, 1.995, 8.006], [3.76, 3.734, 4.017], [0.961, 13.244, 11.31], [2.185, 2.37, 5.899], [6.01, 5.006, 7.4], [12.61, 14.37, 10.2], [1.934, 7.424, 0.001], [9.928, 14.54, 9.448], [12.696, 12.365, 13.855], [3.902, 14.232, 7.037], [9.218, 13.086, 14.383], [4.174, 4.192, 12.769]]}}, "structure_as_vasp_had_left_it": {"cubic_cell_side_angstrom": 14.865, "positions_angstrom": {"Ge": [[0.361, 12.747, 13.743], [1.881, 5.41, 13.259], [1.681, 9.439, 13.147], [13.884, 3.715, 9.484], [11.122, 6.978, 14.406], [7.577, 10.411, 4.888], [10.559, 1.962, 1.111]], "S": [[10.37, 5.281, 13.198], [12.563, 4.421, 11.071], [13.275, 2.276, 4.503], [13.63, 10.865, 5.455], [13.217, 6.713, 0.241], [6.222, 12.023, 4.107], [1.581, 11.097, 14.709], [9.597, 6.445, 5.198], [0.251, 4.031, 13.956], [12.297, 0.642, 0.436], [6.857, 9.106, 6.572], [14.689, 5.208, 3.002], [3.377, 9.855, 11.761], [9.608, 7.086, 1.148], [9.031, 2.171, 14.486], [5.745, 0.67, 4.178], [10.083, 11.657, 11.255], [5.631, 6.111, 1.121], [7.546, 4.151, 3.467], [14.584, 9.331, 12.147], [7.866, 8.867, 3.328], [10.023, 5.759, 8.584], [7.359, 6.601, 13.006], [6.519, 11.744, 11.567], [1.24, 6.353, 11.34], [11.482, 3.94, 1.747], [14.766, 8.574, 2.879], [11.23, 8.898, 13.237], [0.762, 2.552, 10.312], [0.178, 5.365, 8.446], [12.515, 2.9, 7.959]], "Sb": [[4.572, 11.684, 13.064], [7.488, 13.894, 5.213], [7.044, 1.853, 2.475], [8.449, 5.212, 14.792], [0.246, 8.87, 5.431], [13.774, 11.396, 3.074], [0.529, 1.821, 12.835], [9.086, 10.935, 9.085], [2.316, 4.908, 9.689], [9.63, 4.045, 4.766], [0.012, 4.805, 5.752], [10.809, 7.474, 10.15], [8.429, 10.608, 12.723], [7.209, 7.155, 5.009], [0.052, 0.303, 4.331], [10.619, 3.57, 9.519], [5.079, 7.179, 13.787], [12.892, 6.961, 2.812], [13.706, 2.983, 2.198], [13.322, 9.64, 14.323]], "Te": [[0.782, 14.605, 0.722], [6.615, 13.755, 0.271], [6.589, 0.951, 9.627], [6.322, 13.185, 7.796], [4.243, 7.039, 2.874], [9.556, 0.767, 3.252], [10.151, 0.493, 6.857], [6.303, 0.621, 12.993], [2.288, 11.553, 8.236], [0.759, 9.203, 8.627], [3.615, 14.122, 11.553], [3.397, 14.528, 1.627], [6.138, 9.615, 0.239], [8.151, 8.58, 10.415], [12.498, 1.844, 13.136], [11.227, 9.423, 8.074], [13.32, 12.987, 7.974], [8.464, 2.803, 7.132], [9.699, 12.172, 2.324], [4.163, 9.815, 2.111], [6.241, 5.5, 10.022], [2.339, 3.689, 1.619], [4.071, 2.114, 0.049], [13.032, 7.074, 6.066], [11.367, 10.005, 2.222], [12.514, 13.85, 3.734], [9.726, 11.733, 5.459], [1.922, 12.383, 3.587], [7.331, 3.198, 11.236], [0.351, 14.844, 7.117], [3.293, 11.179, 5.704], [2.966, 7.565, 8.234], [2.566, 6.329, 5.741], [4.403, 2.012, 7.937], [3.922, 3.733, 3.881], [0.978, 13.272, 11.269], [2.272, 2.48, 5.769], [5.969, 4.961, 7.4], [12.652, 14.438, 10.209], [1.962, 7.448, 0.018], [9.951, 14.545, 9.465], [12.677, 12.363, 13.742], [3.849, 14.214, 7.051], [9.256, 13.126, 14.4], [4.125, 4.214, 12.726]]}}, "notes_on_the_results": {"why_null": "Values of youngs_modulus_gpa, bulk_modulus_gpa and shear_modulus_gpa that aren't known to be sound are left out."}, "run_times": ["melt and quench on a learned NEP in LAMMPS, and an anneal on PET-MAD-S 1.6, 6 runs (97 to 103 atoms): 1,290 to 1,714 s each on 4 vCPUs (AMD EPYC).", "r²SCAN+rVV10 relaxation in our DFT code, 6 runs (97 to 103 atoms): 76 to 118 s each on 8 vCPUs (AMD EPYC).", "r²SCAN optical spectrum and HSE06 levels in our DFT code, 6 runs (97 to 103 atoms): 135 to 201 s each on 16 vCPUs (AMD EPYC, Intel Xeon)."]}